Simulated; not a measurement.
{"formula": "BaNd2Mo4O16", "space_group": "C2/c", "property": "relaxed structure and formation energy", "method": {"name": "r²SCAN", "program": "our DFT code", "known_error": "On compounds of trivalent lanthanides with 4f in the core in our tests, it missed measured volumes by 1.5% and five formation enthalpies by 0.1 eV per atom on average. Its competing phases and elements may have used any of our builds. Put on one zero, their energies agreed within 0.13 meV per atom in nine of ten, but about one magnetic run in fifty ended in another state."}, "notes": ["A learned potential took the relaxation's first steps, and DFT finished it. No distortion of lower symmetry was looked for, except any that an order of spins or orbitals brings, so the crystal may be unstable against one.", "The hull is built from a list of measured and predicted phases of these elements, in the same method. Most of those were relaxed by a learned potential and then loosely by DFT, which in a few left the potential's cell as it was.", "A label such as Mo1 counts that element's sites, in the structure's order.", "The formation energy is relative to bcc Ba, double hcp Nd, bcc Mo and O₂ molecules.", "Our list of phases has no other structure of this formula, so none was compared.", "Nd is calculated as trivalent, with its 4f electrons held in the core, so their moment and levels are left out. Its PAW file is pslibrary's, regenerated with an added f projector that was set by agreement with VASP.", "Holding 4f in the core leaves false steps in formation energy from one lanthanide to the next. In our tests against measurement, and relative to La₂O₃, the sesquioxides in plain r²SCAN are bound too weakly by 0.4 eV for each Pr, 0.25 for Nd and 0.1 for Sm, and too strongly by up to 0.1 for Tb to Er and 0.2 for Tm. Gd's and Lu's, with 4f in the valence, are 0.15 and 0.2 too weak on that scale. The steps are smaller in alloys. The energy above the hull mostly cancels these steps. A frozen 4f shell overstates the lanthanides' contraction. In our r²SCAN tests against measured cells, insulators' volumes were typically 2% too large with Pr or Nd and 1 to 2% too small with Dy to Tm, against 0.5% too large with Y, La or Lu.", "The gap in r²SCAN is usually too narrow, but the 4f levels that are left out, above all Pr's and Tb's, can really lie inside a wide gap, and make the real one narrower still."], "values": {"formation_energy_eV_per_atom": -2.725, "energy_above_hull_meV_per_atom": 0, "band_gap_eV": 3.78, "gap_is_direct": true, "least_direct_gap_eV": 3.78, "density_g_per_cm3": 5.29, "volume_Å3_per_atom": 14.53, "magnetic_order_without_4f_moments": "none", "dimensions_of_bonding": 3, "is_polar": false, "nearest_neighbours_Å": {"Mo–O": 1.71, "Nd–O": 2.39, "Ba–O": 2.71}, "neighbours": {"Ba": "10 O at 2.71 to 3.16 Å", "Nd": "8 O at 2.39 to 2.52 Å [NdO₈ triangular dodecahedron]", "Mo1 and Mo2": "4 O at 1.71 to 1.84 Å [MoO₄ tetrahedron, angles 105 to 117°]", "O1, O2 and O5": "1 Mo at 1.71 to 1.74 Å and 1 Ba at 2.71 to 2.98 Å", "O3, O4 and O8": "1 Mo at 1.82 to 1.84 Å and 2 Nd at 2.43 to 2.52 Å", "O6 and O7": "1 Mo at 1.77 to 1.80 Å, 1 Nd at 2.39 to 2.43 Å and 1 Ba at 2.99 to 3.16 Å"}, "shortest_distances_of_other_pairs_Å": {"Nd–Mo": 3.68, "Mo–Mo": 3.81, "Nd–Nd": 3.94}, "lowest_mixture_of_other_formulas": [{"formula": "Nd2Mo3O12", "space_group": "C2/c", "share_of_atoms": 0.739, "formation_energy_eV_per_atom": -2.709, "structure_is_from": "the Materials Project"}, {"formula": "BaMoO4", "space_group": "I4_1/a", "share_of_atoms": 0.261, "formation_energy_eV_per_atom": -2.761, "structure_is_from": "the Materials Project"}], "energy_above_that_mixture_meV_per_atom": -2}, "measured": ["Measured at an unlisted temperature: a = 5.329 Å, b = 12.804 Å, c = 19.396 Å and β = 91.05° (Kristallografiya 24, 1277, 1979; COD 1530169). The relaxed volume is 1.1% larger. In the measured cell, the relaxed fractional coordinates put every atom within 0.10 Å of its measured place.", "Measured: volume 14.38 Å³/atom (diffraction)."], "structure": {"cell": {"a": 5.345, "b": 12.828, "c": 19.506, "beta": 91.23}, "sites": [["Ba", "4e", 0, 0.0316, 0.25], ["Nd", "8f", 0.0021, 0.1475, 0.4666], ["Mo", "8f", 0.0044, 0.2591, 0.8486], ["Mo", "8f", 0.0088, 0.4407, 0.0924], ["O", "8f", 0.1274, 0.1401, 0.8237], ["O", "8f", 0.1236, 0.4151, 0.3304], ["O", "8f", 0.1495, 0.331, 0.0471], ["O", "8f", 0.1568, 0.2416, 0.5697], ["O", "8f", 0.2094, 0.3048, 0.712], ["O", "8f", 0.2283, 0.4574, 0.605], ["O", "8f", 0.244, 0.1495, 0.137], ["O", "8f", 0.2506, 0.0175, 0.5367]], "relaxed_in": "r²SCAN", "before_relaxation": {"source": "a measured one from the Crystallography Open Database", "space_group": "C2/c", "cell": {"a": 5.329, "b": 12.804, "c": 19.396, "beta": 91.05}, "sites": [["Ba", "4e", 0, 0.0322, 0.25], ["Nd", "8f", 0.0022, 0.1478, 0.4667], ["Mo", "8f", 0.0061, 0.2601, 0.8487], ["Mo", "8f", 0.0093, 0.4416, 0.0924], ["O", "8f", 0.114, 0.139, 0.826], ["O", "8f", 0.115, 0.42, 0.329], ["O", "8f", 0.14, 0.329, 0.048], ["O", "8f", 0.152, 0.239, 0.57], ["O", "8f", 0.207, 0.304, 0.713], ["O", "8f", 0.226, 0.456, 0.606], ["O", "8f", 0.242, 0.142, 0.138], ["O", "8f", 0.248, 0.014, 0.535]]}}, "notes_on_the_results": {"notes": ["Through its 10 O, Ba shares edges with 2 Nd, and corners with 10 Mo. Through its 8 O, Nd shares edges with 1 Ba and 3 Nd, and corners with 8 Mo. Through its 4 O, Mo1 shares corners with 3 Ba and 3 Nd. Through its 4 O, Mo2 shares corners with 2 Ba and 5 Nd.", "The relaxed crystal is itself among the listed phases, one from the Materials Project, and the Materials Project or the COD lists a sample in its space group.", "No moments survive from a start with parallel spins.", "The band gap is direct, at Γ."]}, "run_times": {"relaxation_and_ground_state": ["The learned potential PET-OMat, first guess at the structure, which DFT may not use (46 atoms): 22 s on 4 vCPUs (AMD EPYC).", "Our DFT code, r²SCAN single point, 2 runs (46 atoms): 15 s (20 k-points, spin-polarised) and 25 s (54 k-points) on 16 vCPUs (AMD EPYC).", "Our DFT code, r²SCAN relaxation (46 atoms, 20 k-points, 8 steps): 29 s on 16 vCPUs (AMD EPYC).", "Our DFT code, r²SCAN single point with band energies, 3 runs (46 atoms, 24 k-points): from 21 s (bands at 21 k-points) to 34 s (bands at 49 k-points) on 16 vCPUs (AMD EPYC), summing to 77 s.", "Together these used 40 vCPU-minutes."]}}